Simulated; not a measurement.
{"material": "amorphous B₀.₈Nb₀.₂O₁.₇ on Si", "family": "amorphous insulators on silicon, germanium and other cubic channels", "design": {"channel": "Si", "host": "B", "guest": "Nb", "share": 0.2, "nitrogen": 0}, "what": "one cell of amorphous B₀.₈Nb₀.₂O₁.₇", "formula": "Nb9B35O75", "method": "Quenched from the melt with the learned potential PET-MAD, which also gave the vibrations, and relaxed with its cell in r²SCAN (our DFT code). The gap with vibrations is from one snapshot, so its difference from the gap at rest is noisy. A gap is at Γ. It passes over one filled level for every 20 anions, and up to as many empty ones that are spread over fewer than ten atoms. The optical permittivity is from r²SCAN in VASP.", "check_against_measurements": {"summary": "This method failed its check, against internal photoemission from one group on 12 channels and photoemission from seven groups on silicon. Between channels, a change in the insulator's conduction edge over the channel's valence edge was 0.68 eV off (root mean square), where 0.5 was allowed and predicting no change gives 0.70. A change of insulator was 0.69 eV off for electrons, against 0.64, and 0.87 for holes, against 0.92. Without silica, both were about twice as far off as predicting no change. Against internal photoemission, the conduction edges of insulators other than silica lay 0.5 eV too low on silicon, on average, and 0.5 eV too high on germanium. Barriers for holes were 0.7 eV too high on average, and Al₂O₃'s and HfO₂'s on silicon 0.9 to 2.3 eV too high. Nine of the alloy channels weren't compared, SiGe among them. The channel's gap, which the barrier for electrons subtracts, is unchecked, as are the density, the permittivity and the bonds.", "properties": {}}, "caveats": ["By our own rule, a cell is partly crystallised if its cations' strongest Bragg peak is over half a perfect crystal's. Glassy ones have 0.15 to 0.4 of it, and some lie between.", "The hybrid's gaps of these glasses can miss those of real films by about 2 eV either way. Silica's is 9.9 eV against a measured 8.9 (Afanas'ev and Stesmans, 2000)."], "quench_ps": 14.4, "partly_crystallised": false, "density_g_cm3": 2.326, "optical_permittivity_zz": 2.464, "gap_ev": {"r2scan": 4.45, "hse06": 5.591, "dielectric_dependent_pbe0": 7.906, "dielectric_dependent_pbe0_with_vibrations": 7.636}, "cations": {"B": {"anions_around": 3.0, "median_bond_angstrom": 1.365}, "Nb": {"anions_around": 5.444, "median_bond_angstrom": 1.929}}, "largest_force_left_ev_angstrom": 0.042, "structure_from_learned_potential": {"lattice_angstrom": [[12.101, 0.0, 0.0], [0.0, 12.101, 0.0], [0.0, 0.0, 12.101]], "sites_fractional": [["B", 0.8116, 0.4456, 0.3652], ["O", 0.0664, 0.8461, 0.3589], ["B", 0.8166, 0.245, 0.3008], ["O", 0.9424, 0.4618, 0.6686], ["O", 0.5933, 0.3806, 0.1407], ["O", 0.8162, 0.5659, 0.7776], ["O", 0.0712, 0.2667, 0.222], ["B", 0.4133, 0.4027, 0.8298], ["O", 0.4555, 0.3059, 0.261], ["B", 0.7014, 0.834, 0.134], ["O", 0.705, 0.8268, 0.4373], ["O", 0.4815, 0.3941, 0.5048], ["O", 0.1948, 0.3663, 0.6714], ["O", 0.2695, 0.1532, 0.2303], ["Nb", 0.1608, 0.2366, 0.3473], ["O", 0.9299, 0.028, 0.363], ["O", 0.7876, 0.9729, 0.8935], ["O", 0.0014, 0.6829, 0.4506], ["O", 0.6358, 0.8775, 0.8199], ["O", 0.4678, 0.9914, 0.2313], ["O", 0.7641, 0.4497, 0.4673], ["O", 0.5248, 0.6502, 0.9841], ["O", 0.6188, 0.9781, 0.352], ["O", 0.1728, 0.9303, 0.5574], ["O", 0.7729, 0.2202, 0.0136], ["B", 0.9572, 0.1479, 0.6406], ["Nb", 0.4155, 0.1389, 0.2468], ["O", 0.3281, 0.3311, 0.812], ["B", 0.7141, 0.1562, 0.7514], ["B", 0.7476, 0.7496, 0.5076], ["Nb", 0.8249, 0.63, 0.2073], ["O", 0.1502, 0.6161, 0.3555], ["B", 0.8404, 0.2381, 0.1017], ["O", 0.1426, 0.0939, 0.4078], ["O", 0.6299, 0.9166, 0.161], ["O", 0.3176, 0.7249, 0.8867], ["B", 0.5246, 0.2976, 0.1688], ["B", 0.0827, 0.6046, 0.4458], ["O", 0.2588, 0.6167, 0.036], ["O", 0.025, 0.4893, 0.9656], ["O", 0.44, 0.1411, 0.4009], ["B", 0.2231, 0.3606, 0.7818], ["B", 0.743, 0.2766, 0.9212], ["O", 0.2701, 0.5553, 0.2161], ["B", 0.6881, 0.9751, 0.8352], ["O", 0.9292, 0.837, 0.7357], ["O", 0.8305, 0.1965, 0.4025], ["O", 0.1042, 0.9184, 0.8301], ["B", 0.7337, 0.542, 0.5248], ["O", 0.6255, 0.5201, 0.8089], ["B", 0.6131, 0.422, 0.8673], ["O", 0.0671, 0.3101, 0.4535], ["O", 0.0932, 0.5211, 0.5192], ["O", 0.5239, 0.9178, 0.6627], ["B", 0.5743, 0.956, 0.2493], ["B", 0.2041, 0.5805, 0.1276], ["B", 0.2494, 0.573, 0.3265], ["B", 0.473, 0.0882, 0.4937], ["B", 0.821, 0.8863, 0.9676], ["B", 0.6683, 0.0954, 0.5681], ["O", 0.9935, 0.252, 0.6533], ["O", 0.7243, 0.7516, 0.2052], ["B", 0.7151, 0.5392, 0.7373], ["B", 0.0094, 0.5531, 0.0571], ["B", 0.233, 0.6849, 0.9491], ["O", 0.747, 0.8334, 0.0305], ["O", 0.1702, 0.7696, 0.6695], ["O", 0.3937, 0.5127, 0.8177], ["O", 0.9337, 0.3003, 0.0845], ["O", 0.7995, 0.7735, 0.6054], ["O", 0.3379, 0.8606, 0.6442], ["O", 0.1416, 0.386, 0.8544], ["O", 0.0118, 0.1018, 0.9534], ["O", 0.9324, 0.7329, 0.2724], ["O", 0.6925, 0.5299, 0.6286], ["O", 0.4083, 0.0034, 0.5309], ["O", 0.523, 0.74, 0.746], ["O", 0.2798, 0.3255, 0.3777], ["O", 0.9066, 0.5954, 0.0792], ["B", 0.6098, 0.4728, 0.2083], ["O", 0.7581, 0.2345, 0.8167], ["Nb", 0.9742, 0.0004, 0.8624], ["Nb", 0.0522, 0.9655, 0.4547], ["Nb", 0.0603, 0.3848, 0.5943], ["O", 0.9995, 0.6289, 0.7524], ["O", 0.5435, 0.4934, 0.2963], ["Nb", 0.0696, 0.7674, 0.7857], ["Nb", 0.4227, 0.4235, 0.3805], ["O", 0.8695, 0.5327, 0.3234], ["O", 0.7342, 0.6431, 0.4738], ["O", 0.1202, 0.3358, 0.0448], ["O", 0.512, 0.195, 0.1245], ["O", 0.563, 0.1267, 0.5491], ["O", 0.7169, 0.0051, 0.5193], ["O", 0.9507, 0.105, 0.5323], ["O", 0.0919, 0.5697, 0.1332], ["O", 0.3284, 0.5502, 0.402], ["B", 0.8927, 0.8345, 0.628], ["B", 0.4229, 0.9276, 0.6127], ["O", 0.6993, 0.3802, 0.9258], ["O", 0.6504, 0.0708, 0.7932], ["Nb", 0.4566, 0.6514, 0.8602], ["O", 0.1261, 0.7081, 0.922], ["B", 0.0967, 0.4018, 0.9556], ["O", 0.9494, 0.8864, 0.5467], ["B", 0.9996, 0.7518, 0.3577], ["B", 0.6819, 0.9363, 0.4357], ["B", 0.9198, 0.5522, 0.7322], ["B", 0.5594, 0.8453, 0.7426], ["O", 0.5149, 0.3654, 0.8642], ["O", 0.8168, 0.1898, 0.2023], ["O", 0.9408, 0.0767, 0.7246], ["O", 0.9303, 0.8729, 0.9641], ["B", 0.0415, 0.2985, 0.1177], ["O", 0.6997, 0.5366, 0.185], ["O", 0.8008, 0.3559, 0.2979], ["B", 0.2274, 0.858, 0.6212], ["B", 0.8975, 0.111, 0.4294], ["O", 0.7305, 0.1584, 0.64]]}, "structure_after_r2scan": {"lattice_angstrom": [[11.778, -0.178, -0.196], [-0.178, 12.542, -0.062], [-0.196, -0.062, 11.676]], "sites_fractional": [["B", 0.8134, 0.4596, 0.368], ["O", 0.0674, 0.8504, 0.3495], ["B", 0.8176, 0.2577, 0.3108], ["O", 0.9777, 0.4897, 0.6896], ["O", 0.5654, 0.3887, 0.1195], ["O", 0.8193, 0.5496, 0.7923], ["O", 0.062, 0.2579, 0.2258], ["B", 0.4141, 0.3959, 0.8396], ["O", 0.4906, 0.2795, 0.2703], ["B", 0.6958, 0.8171, 0.122], ["O", 0.6874, 0.8265, 0.4196], ["O", 0.5077, 0.3698, 0.5154], ["O", 0.1883, 0.3727, 0.6703], ["O", 0.2604, 0.1474, 0.2095], ["Nb", 0.1664, 0.2252, 0.3474], ["O", 0.933, 0.0448, 0.3636], ["O", 0.7941, 0.9603, 0.9138], ["O", 0.0111, 0.6838, 0.4348], ["O", 0.6385, 0.8659, 0.829], ["O", 0.4715, 0.9995, 0.1788], ["O", 0.7754, 0.47, 0.4772], ["O", 0.5485, 0.6554, 0.989], ["O", 0.6178, 0.9728, 0.3165], ["O", 0.1653, 0.9365, 0.5689], ["O", 0.7589, 0.2163, 0.0106], ["B", 0.9498, 0.1689, 0.6474], ["Nb", 0.41, 0.1335, 0.2221], ["O", 0.3256, 0.3269, 0.8124], ["B", 0.7041, 0.1412, 0.7519], ["B", 0.7337, 0.7573, 0.496], ["Nb", 0.8126, 0.6353, 0.194], ["O", 0.1903, 0.6306, 0.3843], ["B", 0.8295, 0.242, 0.1025], ["O", 0.1531, 0.0882, 0.4084], ["O", 0.6295, 0.9039, 0.1234], ["O", 0.3349, 0.7143, 0.8897], ["B", 0.5136, 0.2976, 0.1543], ["B", 0.0913, 0.6074, 0.4374], ["O", 0.2707, 0.6261, 0.0515], ["O", 0.0388, 0.502, 0.9704], ["O", 0.4205, 0.1039, 0.3811], ["B", 0.2198, 0.3622, 0.785], ["B", 0.7338, 0.2746, 0.9161], ["O", 0.2816, 0.55, 0.231], ["B", 0.692, 0.9617, 0.8476], ["O", 0.921, 0.8672, 0.7302], ["O", 0.8391, 0.2082, 0.4126], ["O", 0.1071, 0.9462, 0.8419], ["B", 0.7333, 0.5606, 0.5248], ["O", 0.6216, 0.5165, 0.8118], ["B", 0.6178, 0.4188, 0.8685], ["O", 0.0839, 0.2989, 0.4583], ["O", 0.0737, 0.511, 0.4879], ["O", 0.5273, 0.8979, 0.6588], ["B", 0.5728, 0.9547, 0.2074], ["B", 0.2145, 0.5877, 0.1431], ["B", 0.273, 0.5652, 0.3473], ["B", 0.4612, 0.0578, 0.4771], ["B", 0.8367, 0.8679, 0.9687], ["B", 0.6609, 0.0786, 0.5559], ["O", 0.9594, 0.2772, 0.6448], ["O", 0.6934, 0.7388, 0.1995], ["B", 0.7149, 0.5412, 0.7432], ["B", 0.0165, 0.5643, 0.0637], ["B", 0.2488, 0.6933, 0.9615], ["O", 0.7774, 0.8055, 0.0392], ["O", 0.1497, 0.79, 0.695], ["O", 0.3945, 0.502, 0.8441], ["O", 0.9245, 0.3032, 0.0815], ["O", 0.786, 0.7859, 0.599], ["O", 0.3301, 0.858, 0.6576], ["O", 0.142, 0.3864, 0.8618], ["O", 0.0022, 0.0942, 0.9899], ["O", 0.9166, 0.7435, 0.2662], ["O", 0.691, 0.5566, 0.6313], ["O", 0.4056, 0.9683, 0.5143], ["O", 0.5314, 0.7255, 0.742], ["O", 0.2991, 0.3045, 0.3722], ["O", 0.9105, 0.6034, 0.0734], ["B", 0.6041, 0.4685, 0.1966], ["O", 0.7301, 0.2332, 0.8075], ["Nb", 0.9743, 0.0164, 0.8705], ["Nb", 0.0526, 0.9653, 0.4493], ["Nb", 0.0517, 0.3928, 0.5891], ["O", 0.9824, 0.6589, 0.7826], ["O", 0.5577, 0.4775, 0.3013], ["Nb", 0.0537, 0.7929, 0.8195], ["Nb", 0.4426, 0.3989, 0.3881], ["O", 0.861, 0.5442, 0.3128], ["O", 0.7248, 0.6523, 0.4632], ["O", 0.1166, 0.3478, 0.0581], ["O", 0.4757, 0.2123, 0.0907], ["O", 0.5513, 0.1035, 0.538], ["O", 0.7137, 0.0017, 0.4954], ["O", 0.9527, 0.1095, 0.5462], ["O", 0.0983, 0.5835, 0.1485], ["O", 0.348, 0.5195, 0.4201], ["B", 0.8819, 0.8497, 0.6208], ["B", 0.4207, 0.9082, 0.6099], ["O", 0.7117, 0.381, 0.9223], ["O", 0.6569, 0.054, 0.805], ["Nb", 0.4711, 0.6393, 0.8636], ["O", 0.1452, 0.7363, 0.9419], ["B", 0.0995, 0.411, 0.9645], ["O", 0.9375, 0.8902, 0.5293], ["B", 0.9981, 0.7574, 0.3485], ["B", 0.6744, 0.9329, 0.4097], ["B", 0.9275, 0.5648, 0.7537], ["B", 0.564, 0.8297, 0.7425], ["O", 0.5198, 0.3583, 0.8638], ["O", 0.8036, 0.2041, 0.2085], ["O", 0.9481, 0.1156, 0.7479], ["O", 0.9475, 0.8567, 0.9482], ["B", 0.0345, 0.3009, 0.1226], ["O", 0.6921, 0.532, 0.1634], ["O", 0.8066, 0.3652, 0.3095], ["B", 0.2151, 0.8647, 0.6383], ["B", 0.9031, 0.122, 0.4366], ["O", 0.7243, 0.1344, 0.6382]]}, "run_times": ["r²SCAN and HSE06 on the channel's crystal in our DFT code (8 atoms): 26 s on 16 vCPUs (Intel Xeon).", "melt, quench and vibrations of the glass with PET-MAD, 6 runs (119 atoms): 2,079 to 3,097 s each on 4 vCPUs (AMD EPYC, Intel Xeon).", "r²SCAN relaxation of the glass in our DFT code, 6 runs (119 atoms): 499 to 1,182 s each on 16 vCPUs (AMD EPYC, Intel Xeon).", "levels of the glass in our DFT code, once with HSE06 and twice with dielectric-dependent PBE0, 6 runs (119 atoms): 272 to 757 s each on 16 vCPUs (AMD EPYC, Intel Xeon).", "melt and quench of the insulator on the channel with PET-MAD, 10 runs (239 atoms): 668 to 5,794 s each on 16 vCPUs (AMD EPYC, Intel Xeon).", "r²SCAN relaxation of the stack in our DFT code, 10 runs (239 atoms): 198 to 500 s each on 16 vCPUs (AMD EPYC, Intel Xeon)."]}